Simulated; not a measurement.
{"formula": "C8H5Br3FNO", "space_group": "P-1", "property": "relaxed structure and formation energy", "method": {"name": "r²SCAN+rVV10", "program": "dft", "known_error": "On molecular and organic crystals with hydrogen in our tests, none with a Hubbard U, it put 14 formation energies 0.1 eV per atom below their measured enthalpies, and made volumes 5% too small, on average. Its competing phases and elements may have used any of our builds. Put on one zero, their energies agreed within 0.13 meV per atom in nine of ten, but about one magnetic run in fifty ended in another state."}, "notes": ["DFT took every step of the relaxation. No distortion of lower symmetry was looked for, except any that an order of spins or orbitals brings, so the crystal may be unstable against one.", "The hull is built from a list of measured and predicted phases of these elements, in the same method. Most of those were relaxed by a learned potential and then loosely by DFT, which in a few left the potential's cell as it was.", "The formation energy leaves out zero-point energy, which matters with so much hydrogen, and in our tests those of compounds rich in N–H bonds lay 0.06 to 0.19 eV per atom below their measured enthalpies.", "The cohesive energy is relative to free atoms, and not to free molecules.", "An organic compound can lie far above the hull and still keep, since its bonds change only over high barriers.", "The groups are judged by their atoms' distances, and leave out bonds to metals.", "A label such as C1 counts that element's sites, in the structure's order.", "The formation energy is relative to graphite, H₂ molecules, O₂ molecules, N₂ molecules, solid Br₂ and F₂ molecules.", "Our list of phases has no other structure of this formula, so none was compared.", "In a crystal of molecules, the gap in r²SCAN+rVV10 was typically 35 to 45% narrower than by G₀W₀ in our tests."], "values": {"formation_energy_eV_per_atom": -0.181, "energy_above_hull_meV_per_atom": 301, "cohesive_energy_eV_per_atom": 4.72, "band_gap_eV": 2.79, "gap_is_direct": false, "least_direct_gap_eV": 2.82, "density_g_per_cm3": 2.59, "volume_Å3_per_atom": 13.17, "magnetic_order": "none", "covalent_groups_of_non_metals_per_formula_unit": {"C8H5Br3FNO": 1}, "dimensions_of_bonding": 0, "is_polar": false, "nearest_neighbours_Å": {"H–N": 1.01, "C–H": 1.08, "C–O": 1.21, "C–F": 1.35, "C–C": 1.38, "C–Br": 1.94}, "neighbours": {"C1, C3, C5 and C6": "1 H at 1.08 Å and 2 C at 1.38 to 1.40 Å (C–C–C 118 to 121°)", "C2": "1 F at 1.35 Å and 2 C at 1.38 and 1.40 Å", "C4": "2 C at 1.40 Å and 1 N at 1.40 Å", "C7": "1 O at 1.21 Å, 1 N at 1.35 Å (O–C–N 126°) and 1 C at 1.56 Å", "C8": "1 C at 1.56 Å and 3 Br (1 at 1.94, 1 at 1.95 and 1 at 1.96 Å)", "H1, H3, H4 and H5": "1 C at 1.08 Å", "H2": "1 N at 1.01 Å, facing 1 Br at 2.47 Å (N–H···Br 116°)", "O": "1 C at 1.21 Å", "N": "1 H at 1.01 Å and 2 C at 1.35 and 1.40 Å (C–N–C 127°)", "Br1, Br2 and Br3": "1 C at 1.94 to 1.96 Å", "F": "1 C at 1.35 Å"}, "lowest_mixture_of_other_formulas": [{"formula": "NH4Br3", "space_group": "Pnma", "share_of_atoms": 0.421, "formation_energy_eV_per_atom": -0.467, "structure_is_by_analogy": true}, {"formula": "C", "share_of_atoms": 0.395}, {"formula": "HF", "space_group": "Cmc2_1", "share_of_atoms": 0.105, "formation_energy_eV_per_atom": -1.678, "structure_is_from": "our own calculations"}, {"formula": "CO2", "space_group": "Pa-3", "share_of_atoms": 0.079, "formation_energy_eV_per_atom": -1.384, "structure_is_from": "the Materials Project"}], "energy_above_that_mixture_meV_per_atom": 301}, "measured": ["Measured at an unlisted temperature: a = 6.183 Å, b = 8.929 Å, c = 9.971 Å, α = 85.86°, β = 87.97° and γ = 78.92° (Sreenivasa et al., Acta Crystallographica E, 2015; COD 2241030). The relaxed volume is 7.1% smaller. In the measured cell, the relaxed fractional coordinates put every atom but H within 0.24 Å of its measured place, and every H within 0.40 Å. A measured place of H is often rough, above all where it was found with X-rays, which hardly see H and put it too near the atom that it is bonded to.", "Measured: volume 14.17 Å³/atom (296 K, diffraction)."], "structure": {"cell": {"a": 6.144, "b": 8.849, "c": 9.375, "alpha": 84.51, "beta": 91.46, "gamma": 80.8}, "sites": [["C", "2i", 0.0487, 0.0961, 0.2089], ["C", "2i", 0.0621, 0.2599, 0.3944], ["C", "2i", 0.1501, 0.2039, 0.2727], ["C", "2i", 0.1222, 0.7882, 0.5423], ["C", "2i", 0.136, 0.9529, 0.7316], ["C", "2i", 0.2223, 0.8962, 0.608], ["C", "2i", 0.3551, 0.7585, 0.3343], ["C", "2i", 0.3831, 0.6711, 0.1977], ["H", "2i", 0.1147, 0.0508, 0.1125], ["H", "2i", 0.0922, 0.6528, 0.3801], ["H", "2i", 0.2155, 1.0375, 0.7796], ["H", "2i", 0.2945, 0.2452, 0.2304], ["H", "2i", 0.3643, 0.9363, 0.5621], ["O", "2i", 0.4856, 0.8425, 0.3606], ["N", "2i", 0.1876, 0.7257, 0.4158], ["Br", "2i", 0.1089, 0.6175, 0.1221], ["Br", "2i", 0.4064, 0.5164, 0.7456], ["Br", "2i", 0.5017, 0.7993, 0.0492], ["F", "2i", 0.155, 0.3667, 0.4576]], "relaxed_in": "r²SCAN+rVV10", "before_relaxation": {"source": "a measured one from the Crystallography Open Database", "space_group": "P-1", "cell": {"a": 6.183, "b": 8.929, "c": 9.971, "alpha": 85.86, "beta": 87.97, "gamma": 78.92}, "sites": [["C", "2i", 0.0148, 0.1134, 0.2092], ["C", "2i", 0.0472, 0.2568, 0.3935], ["C", "2i", 0.1236, 0.2095, 0.2695], ["C", "2i", 0.1308, 0.787, 0.5395], ["C", "2i", 0.1636, 0.9331, 0.7277], ["C", "2i", 0.239, 0.8852, 0.6027], ["C", "2i", 0.3475, 0.7644, 0.3276], ["C", "2i", 0.3737, 0.6801, 0.1956], ["H", "2i", 0.0622, 0.0796, 0.1252], ["H", "2i", 0.1157, 0.6658, 0.3871], ["H", "2i", 0.2358, 0.9984, 0.7698], ["H", "2i", 0.2453, 0.2417, 0.2278], ["H", "2i", 0.3603, 0.9181, 0.5613], ["O", "2i", 0.469, 0.8512, 0.3453], ["N", "2i", 0.19, 0.7303, 0.4129], ["Br", "2i", 0.1012, 0.6353, 0.1347], ["Br", "2i", 0.4203, 0.5109, 0.7656], ["Br", "2i", 0.4955, 0.8011, 0.0553], ["F", "2i", 0.1502, 0.3544, 0.455]]}}, "notes_on_the_results": {"notes": ["Its volume ends 7% smaller than in the measured structure from which it began. The calculation leaves out thermal and zero-point expansion.", "The strongest bonds, judged by their lengths, form separate C₈H₅ONBr₃F groups, and the shortest contact between those is H–H at 2.42 Å. Between atoms other than H it is F–F at 2.97 Å.", "Started from a learned potential's guess instead, DFT ends with 34 of the 38 atoms over 0.15 Å from the places that are given, by up to 0.70 Å for H, in a cell that is strained by up to 13%. That is 40 meV higher for all 38 atoms together, though on another k-mesh.", "No moments survive from a start with parallel spins.", "The band gap is indirect, from the zone-boundary point k = (0.5, 0, 0) to a point near k = (0.49, 0.22, −0.19). At their nearest, the two edges' k-points lie 0.22 Å⁻¹ apart. The least direct gap lies at a point near k = (0.5, 0.11, −0.14). Here k is in the reciprocal axes of the conventional cell."]}, "run_times": {"relaxation_and_ground_state": ["The learned potential PET-MAD, first guess at the structure, which DFT may not use (38 atoms): 29 s on 4 vCPUs (AMD EPYC).", "r²SCAN+rVV10 single point, 2 runs (38 atoms, spin-polarised): 10 s (20 k-points) and 20 s (18 k-points) on 16 vCPUs (Intel Xeon).", "r²SCAN+rVV10 relaxation, 6 runs (38 atoms): from 17 s (18 k-points, 6 steps) to 42 s (18 k-points, 14 steps) on 16 vCPUs (Intel Xeon), summing to 3.0 min.", "r²SCAN+rVV10 single point with band energies, 3 runs (38 atoms, 24 k-points): from 11 s (bands at 66 k-points) to 20 s (bands at 45 k-points) on 16 vCPUs, summing to 48 s.", "Together these used 71 vCPU-minutes."]}}